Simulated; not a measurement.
{"material": "amorphous Ba₀.₆Al₀.₄O₁.₂ on GaN", "family": "amorphous insulators on GaN and silicon carbide", "design": {"channel": "GaN", "host": "Ba", "guest": "Al", "share": 0.4, "nitrogen": 0}, "what": "one periodic stack of amorphous Ba₀.₆Al₀.₄O₁.₂ and GaN(0001), with two interfaces", "formula": "Al20Ba30Ga120H18N120O69", "method": "Quenched from the melt with the learned potential PET-MAD, and partly relaxed in r²SCAN with the channel's inner planes held. The barriers use this stack's line-up, HSE06 edges for the channel, and dielectric-dependent PBE0 edges for the vibrating glass. The channel is two mirrored halves, whose backs are capped with hydrogen and face each other across a gap.", "check_against_measurements": {"summary": "Barriers for holes were compared with 18 photoemission values from three groups, mostly of simple oxides on GaN. A change of insulator within one group's values was 0.63 eV off, against 1.03 eV for predicting no change, but among the metal oxides alone it was hardly better than predicting no change. Barriers for electrons failed the same check (1.6 eV off, no better than no change), and oxynitrides, the interface's own dipole and the other properties are unchecked.", "properties": {"barrier for holes": {"bar": "missed, with an error in a change of 0.63 eV, where 0.5 was allowed and predicting no change gives 1.03", "least_change_taken_as_resolved": "0.65 eV"}}, "failed": {"barrier for electrons": "an error in a change of 1.63 eV, against a bar of 0.50 and 1.60 for predicting no change"}}, "caveats": ["The hybrid's gaps of these glasses can miss those of real films by about 2 eV either way. Silica's is 9.9 eV against a measured 8.9 (Afanas'ev and Stesmans, 2000), and MgO's barriers on GaN are 2.3 eV for holes and 0.1 for electrons, against a measured 1.2 and 2.8 (Supardan and colleagues, 2019)."], "caution": "Some of these results are doubtful; see the notes after them.", "quench_ps": 13.8, "barriers_ev": {"electrons": 0.314, "holes": 1.89}, "r2scan_gap_at_one_k_point_ev": 1.954, "largest_force_left_ev_angstrom": 0.142, "structure_from_learned_potential": {"lattice_angstrom": [[9.567, 5.524, 0.0], [-9.567, 5.524, 0.0], [0.0, 0.0, 52.384]], "sites_fractional": [["Ga", 0.9995, 0.5026, 0.5351], ["Ga", 0.1685, 0.8347, 0.5357], ["Ga", 0.0028, 0.0047, 0.5347], ["Ga", 0.1659, 0.3355, 0.5357], ["Ga", 0.3345, 0.6698, 0.5361], ["Ga", 0.3333, 0.1719, 0.5353], ["Ga", 0.5006, 0.5048, 0.5364], ["Ga", 0.6688, 0.837, 0.5381], ["Ga", 0.5016, 0.0072, 0.5356], ["Ga", 0.6708, 0.3368, 0.5341], ["Ga", 0.8326, 0.6674, 0.5345], ["Ga", 0.8326, 0.1673, 0.5355], ["N", 0.1682, 0.669, 0.5235], ["N", 0.3331, 0.0036, 0.5238], ["N", 0.168, 0.1712, 0.523], ["N", 0.3335, 0.5027, 0.5241], ["N", 0.5027, 0.838, 0.5239], ["N", 0.5017, 0.3381, 0.523], ["N", 0.666, 0.6711, 0.524], ["N", 0.8329, 0.0005, 0.5239], ["N", 0.6683, 0.1687, 0.5229], ["N", 0.835, 0.5034, 0.5225], ["N", 0.0022, 0.8357, 0.5228], ["N", 0.9991, 0.3343, 0.5228], ["Ga", 0.1671, 0.667, 0.4863], ["Ga", 0.3333, 0.0004, 0.4863], ["Ga", 0.1669, 0.1674, 0.486], ["Ga", 0.3334, 0.5003, 0.4865], ["Ga", 0.5009, 0.8339, 0.4867], ["Ga", 0.5001, 0.3342, 0.4861], ["Ga", 0.6662, 0.6675, 0.4865], ["Ga", 0.8326, 0.9995, 0.4865], ["Ga", 0.667, 0.1666, 0.4859], ["Ga", 0.8338, 0.5005, 0.4857], ["Ga", 0.0006, 0.8336, 0.486], ["Ga", 0.9999, 0.3332, 0.4861], ["N", 0.0, 0.5, 0.4738], ["N", 0.1667, 0.8333, 0.4738], ["N", 0.0, 0.0, 0.4738], ["N", 0.1667, 0.3333, 0.4738], ["N", 0.3333, 0.6667, 0.4738], ["N", 0.3333, 0.1667, 0.4738], ["N", 0.5, 0.5, 0.4738], ["N", 0.6667, 0.8333, 0.4738], ["N", 0.5, 0.0, 0.4738], ["N", 0.6667, 0.3333, 0.4738], ["N", 0.8333, 0.6667, 0.4738], ["N", 0.8333, 0.1667, 0.4738], ["Ga", 0.0, 0.5, 0.4365], ["Ga", 0.1667, 0.8333, 0.4365], ["Ga", 0.0, 0.0, 0.4365], ["Ga", 0.1667, 0.3333, 0.4365], ["Ga", 0.3333, 0.6667, 0.4365], ["Ga", 0.3333, 0.1667, 0.4365], ["Ga", 0.5, 0.5, 0.4365], ["Ga", 0.6667, 0.8333, 0.4365], ["Ga", 0.5, 0.0, 0.4365], ["Ga", 0.6667, 0.3333, 0.4365], ["Ga", 0.8333, 0.6667, 0.4365], ["Ga", 0.8333, 0.1667, 0.4365], ["N", 0.1667, 0.6667, 0.4242], ["N", 0.3333, 1.0, 0.4242], ["N", 0.1667, 0.1667, 0.4242], ["N", 0.3333, 0.5, 0.4242], ["N", 0.5, 0.8333, 0.4242], ["N", 0.5, 0.3333, 0.4242], ["N", 0.6667, 0.6667, 0.4242], ["N", 0.8333, 1.0, 0.4242], ["N", 0.6667, 0.1667, 0.4242], ["N", 0.8333, 0.5, 0.4242], ["N", 0.0, 0.8333, 0.4242], ["N", 1.0, 0.3333, 0.4242], ["Ga", 0.1667, 0.6667, 0.3869], ["Ga", 0.3333, 1.0, 0.3869], ["Ga", 0.1667, 0.1667, 0.3869], ["Ga", 0.3333, 0.5, 0.3869], ["Ga", 0.5, 0.8333, 0.3869], ["Ga", 0.5, 0.3333, 0.3869], ["Ga", 0.6667, 0.6667, 0.3869], ["Ga", 0.8333, 1.0, 0.3869], ["Ga", 0.6667, 0.1667, 0.3869], ["Ga", 0.8333, 0.5, 0.3869], ["Ga", 0.0, 0.8333, 0.3869], ["Ga", 1.0, 0.3333, 0.3869], ["N", 0.0, 0.5, 0.3747], ["N", 0.1667, 0.8333, 0.3747], ["N", 0.0, 0.0, 0.3747], ["N", 0.1667, 0.3333, 0.3747], ["N", 0.3333, 0.6667, 0.3747], ["N", 0.3333, 0.1667, 0.3747], ["N", 0.5, 0.5, 0.3747], ["N", 0.6667, 0.8333, 0.3747], ["N", 0.5, 0.0, 0.3747], ["N", 0.6667, 0.3333, 0.3747], ["N", 0.8333, 0.6667, 0.3747], ["N", 0.8333, 0.1667, 0.3747], ["Ga", 0.0, 0.5, 0.3373], ["Ga", 0.1667, 0.8333, 0.3373], ["Ga", 0.0, 0.0, 0.3373], ["Ga", 0.1667, 0.3333, 0.3373], ["Ga", 0.3333, 0.6667, 0.3373], ["Ga", 0.3333, 0.1667, 0.3373], ["Ga", 0.5, 0.5, 0.3373], ["Ga", 0.6667, 0.8333, 0.3373], ["Ga", 0.5, 0.0, 0.3373], ["Ga", 0.6667, 0.3333, 0.3373], ["Ga", 0.8333, 0.6667, 0.3373], ["Ga", 0.8333, 0.1667, 0.3373], ["N", 0.1667, 0.6667, 0.3251], ["N", 0.3333, 1.0, 0.3251], ["N", 0.1667, 0.1667, 0.3251], ["N", 0.3333, 0.5, 0.3251], ["N", 0.5, 0.8333, 0.3251], ["N", 0.5, 0.3333, 0.3251], ["N", 0.6667, 0.6667, 0.3251], ["N", 0.8333, 1.0, 0.3251], ["N", 0.6667, 0.1667, 0.3251], ["N", 0.8333, 0.5, 0.3251], ["N", 0.0, 0.8333, 0.3251], ["N", 1.0, 0.3333, 0.3251], ["H", 0.3333, 1.0, 0.3056], ["H", 0.1667, 0.1667, 0.3056], ["H", 0.3333, 0.5, 0.3056], ["H", 0.5, 0.8333, 0.3056], ["H", 0.6667, 0.6667, 0.3056], ["H", 0.6667, 0.1667, 0.3056], ["H", 0.8333, 0.5, 0.3056], ["H", 0.0, 0.8333, 0.3056], ["H", 1.0, 0.3333, 0.3056], ["Ga", 0.9754, 0.4827, 0.0014], ["Ga", 0.1636, 0.8286, 0.0016], ["Ga", 0.0037, 0.004, 0.0023], ["Ga", 0.1594, 0.33, 0.9967], ["Ga", 0.3301, 0.6596, 0.9988], ["Ga", 0.3398, 0.1659, 0.998], ["Ga", 0.5016, 0.4972, 0.9966], ["Ga", 0.6688, 0.8318, 0.9992], ["Ga", 0.4983, 0.9947, 0.0016], ["Ga", 0.6872, 0.3451, 0.0025], ["Ga", 0.8351, 0.6694, 0.0017], ["Ga", 0.8255, 0.1626, 0.9982], ["N", 0.1572, 0.6552, 0.0101], ["N", 0.3309, 0.9952, 0.0126], ["N", 0.1748, 0.1721, 0.0112], ["N", 0.3311, 0.4937, 0.0105], ["N", 0.4979, 0.8277, 0.0124], ["N", 0.5075, 0.3334, 0.0106], ["N", 0.6646, 0.6643, 0.0117], ["N", 0.8325, 0.9995, 0.0123], ["N", 0.662, 0.1645, 0.0127], ["N", 0.8348, 0.5118, 0.0168], ["N", 0.0026, 0.8357, 0.0136], ["N", 0.9939, 0.3261, 0.012], ["Ga", 0.1655, 0.6646, 0.0489], ["Ga", 0.3332, 0.0003, 0.0497], ["Ga", 0.1689, 0.1688, 0.0488], ["Ga", 0.3332, 0.4985, 0.0482], ["Ga", 0.5, 0.832, 0.0494], ["Ga", 0.5009, 0.334, 0.0485], ["Ga", 0.6657, 0.6658, 0.049], ["Ga", 0.8325, 0.9999, 0.0493], ["Ga", 0.6666, 0.1663, 0.0497], ["Ga", 0.8337, 0.5016, 0.0521], ["Ga", 0.0, 0.8333, 0.0503], ["Ga", 0.9997, 0.3315, 0.0491], ["N", 0.0, 0.5, 0.0618], ["N", 0.1667, 0.8333, 0.0618], ["N", 0.0, 0.0, 0.0618], ["N", 0.1667, 0.3333, 0.0618], ["N", 0.3333, 0.6667, 0.0618], ["N", 0.3333, 0.1667, 0.0618], ["N", 0.5, 0.5, 0.0618], ["N", 0.6667, 0.8333, 0.0618], ["N", 0.5, 0.0, 0.0618], ["N", 0.6667, 0.3333, 0.0618], ["N", 0.8333, 0.6667, 0.0618], ["N", 0.8333, 0.1667, 0.0618], ["Ga", 0.0, 0.5, 0.0992], ["Ga", 0.1667, 0.8333, 0.0992], ["Ga", 0.0, 0.0, 0.0992], ["Ga", 0.1667, 0.3333, 0.0992], ["Ga", 0.3333, 0.6667, 0.0992], ["Ga", 0.3333, 0.1667, 0.0992], ["Ga", 0.5, 0.5, 0.0992], ["Ga", 0.6667, 0.8333, 0.0992], ["Ga", 0.5, 0.0, 0.0992], ["Ga", 0.6667, 0.3333, 0.0992], ["Ga", 0.8333, 0.6667, 0.0992], ["Ga", 0.8333, 0.1667, 0.0992], ["N", 0.1667, 0.6667, 0.1114], ["N", 0.3333, 1.0, 0.1114], ["N", 0.1667, 0.1667, 0.1114], ["N", 0.3333, 0.5, 0.1114], ["N", 0.5, 0.8333, 0.1114], ["N", 0.5, 0.3333, 0.1114], ["N", 0.6667, 0.6667, 0.1114], ["N", 0.8333, 1.0, 0.1114], ["N", 0.6667, 0.1667, 0.1114], ["N", 0.8333, 0.5, 0.1114], ["N", 0.0, 0.8333, 0.1114], ["N", 1.0, 0.3333, 0.1114], ["Ga", 0.1667, 0.6667, 0.1487], ["Ga", 0.3333, 1.0, 0.1487], ["Ga", 0.1667, 0.1667, 0.1487], ["Ga", 0.3333, 0.5, 0.1487], ["Ga", 0.5, 0.8333, 0.1487], ["Ga", 0.5, 0.3333, 0.1487], ["Ga", 0.6667, 0.6667, 0.1487], ["Ga", 0.8333, 1.0, 0.1487], ["Ga", 0.6667, 0.1667, 0.1487], ["Ga", 0.8333, 0.5, 0.1487], ["Ga", 0.0, 0.8333, 0.1487], ["Ga", 1.0, 0.3333, 0.1487], ["N", 0.0, 0.5, 0.161], ["N", 0.1667, 0.8333, 0.161], ["N", 0.0, 0.0, 0.161], ["N", 0.1667, 0.3333, 0.161], ["N", 0.3333, 0.6667, 0.161], ["N", 0.3333, 0.1667, 0.161], ["N", 0.5, 0.5, 0.161], ["N", 0.6667, 0.8333, 0.161], ["N", 0.5, 0.0, 0.161], ["N", 0.6667, 0.3333, 0.161], ["N", 0.8333, 0.6667, 0.161], ["N", 0.8333, 0.1667, 0.161], ["Ga", 0.0, 0.5, 0.1983], ["Ga", 0.1667, 0.8333, 0.1983], ["Ga", 0.0, 0.0, 0.1983], ["Ga", 0.1667, 0.3333, 0.1983], ["Ga", 0.3333, 0.6667, 0.1983], ["Ga", 0.3333, 0.1667, 0.1983], ["Ga", 0.5, 0.5, 0.1983], ["Ga", 0.6667, 0.8333, 0.1983], ["Ga", 0.5, 0.0, 0.1983], ["Ga", 0.6667, 0.3333, 0.1983], ["Ga", 0.8333, 0.6667, 0.1983], ["Ga", 0.8333, 0.1667, 0.1983], ["N", 0.1667, 0.6667, 0.2105], ["N", 0.3333, 1.0, 0.2105], ["N", 0.1667, 0.1667, 0.2105], ["N", 0.3333, 0.5, 0.2105], ["N", 0.5, 0.8333, 0.2105], ["N", 0.5, 0.3333, 0.2105], ["N", 0.6667, 0.6667, 0.2105], ["N", 0.8333, 1.0, 0.2105], ["N", 0.6667, 0.1667, 0.2105], ["N", 0.8333, 0.5, 0.2105], ["N", 0.0, 0.8333, 0.2105], ["N", 1.0, 0.3333, 0.2105], ["H", 0.3333, 1.0, 0.23], ["H", 0.1667, 0.1667, 0.23], ["H", 0.3333, 0.5, 0.23], ["H", 0.5, 0.8333, 0.23], ["H", 0.6667, 0.6667, 0.23], ["H", 0.6667, 0.1667, 0.23], ["H", 0.8333, 0.5, 0.23], ["H", 0.0, 0.8333, 0.23], ["H", 1.0, 0.3333, 0.23], ["Al", 0.3449, 0.2076, 0.7186], ["O", 0.6416, 0.0515, 0.7109], ["Ba", 0.2966, 0.9239, 0.8294], ["Ba", 0.3972, 0.2874, 0.7816], ["Ba", 0.1357, 0.8767, 0.8894], ["O", 0.9869, 0.3329, 0.6142], ["Al", 0.5153, 0.3423, 0.5789], ["Al", 0.2543, 0.6543, 0.8714], ["Al", 0.9928, 0.3357, 0.5805], ["O", 0.6958, 0.8492, 0.6391], ["O", 0.7642, 0.4506, 0.9164], ["O", 0.2339, 0.7557, 0.7887], ["O", 0.9739, 0.8469, 0.6114], ["O", 0.876, 0.6162, 0.6459], ["Ba", 0.7049, 0.6304, 0.6084], ["O", 0.0095, 0.9922, 0.9677], ["Ba", 0.4348, 0.6981, 0.8063], ["O", 0.012, 0.1624, 0.6661], ["O", 0.3431, 0.6962, 0.7262], ["O", 0.3677, 0.1398, 0.964], ["O", 0.1515, 0.8313, 0.5715], ["O", 0.7593, 0.5539, 0.763], ["O", 0.1597, 0.6019, 0.6838], ["O", 0.616, 0.0846, 0.8934], ["O", 0.7661, 0.2261, 0.8348], ["O", 0.0909, 0.4578, 0.7974], ["Ba", 0.5464, 0.3613, 0.6608], ["O", 0.7722, 0.358, 0.6975], ["Al", 0.4645, 0.929, 0.9028], ["O", 0.2688, 0.1711, 0.6451], ["O", 0.8432, 0.1802, 0.571], ["Ba", 0.9961, 0.5578, 0.9363], ["O", 0.3485, 0.967, 0.9199], ["Ba", 0.6882, 0.327, 0.8751], ["O", 0.9963, 0.4863, 0.5699], ["Ba", 0.8, 0.3599, 0.7481], ["Al", 0.5012, 0.8204, 0.9534], ["O", 0.66, 0.3351, 0.5689], ["Al", 0.4996, 0.8512, 0.5809], ["Ba", 0.9175, 0.0933, 0.9377], ["Ba", 0.6523, 0.9559, 0.8551], ["O", 0.5086, 0.8213, 0.9202], ["O", 0.3109, 0.5292, 0.8726], ["Al", 0.6344, 0.1844, 0.694], ["O", 0.4677, 0.9557, 0.9656], ["Al", 0.1279, 0.9614, 0.7192], ["O", 0.1775, 0.817, 0.6359], ["O", 0.1228, 0.6261, 0.8927], ["O", 0.4824, 0.1857, 0.7074], ["Al", 0.1808, 0.6726, 0.7144], ["O", 0.0193, 0.9063, 0.665], ["O", 0.8477, 0.6858, 0.5691], ["Al", 0.0091, 0.7903, 0.6404], ["Al", 0.1095, 0.6175, 0.8083], ["Al", 0.4339, 0.502, 0.8555], ["O", 0.8715, 0.684, 0.967], ["Al", 0.5243, 0.7694, 0.6318], ["O", 0.5302, 0.339, 0.6125], ["Ba", 0.695, 0.6378, 0.9309], ["O", 0.1611, 0.8438, 0.9642], ["O", 0.4809, 0.3849, 0.8703], ["O", 0.1978, 0.6382, 0.8384], ["O", 0.1245, 0.3235, 0.9621], ["O", 0.3532, 0.6956, 0.571], ["Al", 0.3743, 0.2462, 0.8483], ["Ba", 0.6105, 0.6251, 0.7393], ["Ba", 0.0761, 0.3495, 0.8383], ["O", 0.3725, 0.3709, 0.7266], ["O", 0.2031, 0.104, 0.697], ["Ba", 0.3102, 0.0254, 0.6044], ["O", 0.2556, 0.0768, 0.7435], ["Ba", 0.6832, 0.2032, 0.6056], ["O", 0.5665, 0.6557, 0.8417], ["O", 0.4101, 0.5968, 0.6371], ["O", 0.6515, 0.8213, 0.9642], ["Ba", 0.3173, 0.4716, 0.9342], ["O", 0.5063, 0.4848, 0.962], ["O", 0.6002, 0.1594, 0.6606], ["O", 0.5382, 0.9823, 0.8152], ["O", 0.3446, 0.6698, 0.9636], ["O", 0.4452, 0.5302, 0.7773], ["O", 0.5067, 0.4924, 0.5718], ["Ba", 0.8877, 0.0295, 0.6072], ["Ba", 0.8724, 0.6352, 0.6939], ["Ba", 0.1655, 0.6381, 0.6045], ["O", 0.9667, 0.6438, 0.8115], ["Ba", 0.4412, 0.9622, 0.7441], ["O", 0.0448, 0.5702, 0.7358], ["Al", 0.6181, 0.1685, 0.8144], ["O", 0.4953, 0.2162, 0.8299], ["O", 0.6165, 0.2355, 0.7839], ["Ba", 0.2843, 0.3632, 0.6096], ["Ba", 0.9624, 0.3717, 0.6638], ["O", 0.7757, 0.1297, 0.9648], ["O", 0.1436, 0.3342, 0.5707], ["Ba", 0.3661, 0.5388, 0.6869], ["O", 0.193, 0.8429, 0.7142], ["Al", 0.1252, 0.0944, 0.6659], ["Al", 0.3275, 0.9755, 0.9529], ["Ba", 0.6335, 0.232, 0.9439], ["Ba", 0.0167, 0.7498, 0.7642], ["O", 0.5037, 0.0052, 0.571], ["Al", 0.0036, 0.8455, 0.9555], ["O", 0.0121, 0.9934, 0.5694], ["O", 0.3843, 0.8388, 0.8732], ["Ba", 0.7146, 0.5275, 0.8103], ["O", 0.8313, 0.3979, 0.9749], ["O", 0.3519, 0.2008, 0.5703], ["O", 0.4708, 0.866, 0.6145], ["O", 0.6275, 0.6227, 0.6911], ["O", 0.3299, 0.3624, 0.8314], ["O", 0.9688, 0.8353, 0.9231], ["Al", 0.9981, 0.8352, 0.5786], ["O", 0.9503, 0.8693, 0.7246], ["Ba", 0.211, 0.4748, 0.755], ["Ba", 0.7918, 0.9311, 0.6859], ["Ba", 0.3385, 0.9354, 0.6704], ["O", 0.6547, 0.8478, 0.5741], ["O", 0.2363, 0.0835, 0.8561]]}, "structure_after_r2scan": {"lattice_angstrom": [[9.567, 5.524, 0.0], [-9.567, 5.524, 0.0], [0.0, 0.0, 52.384]], "sites_fractional": [["Ga", 0.999, 0.5009, 0.5353], ["Ga", 0.168, 0.8336, 0.5358], ["Ga", 0.0024, 0.0036, 0.5348], ["Ga", 0.1674, 0.3353, 0.5355], ["Ga", 0.3344, 0.6688, 0.5357], ["Ga", 0.3325, 0.1699, 0.5353], ["Ga", 0.5006, 0.5035, 0.5365], ["Ga", 0.6686, 0.8359, 0.5378], ["Ga", 0.5019, 0.0058, 0.5358], ["Ga", 0.6704, 0.336, 0.5339], ["Ga", 0.833, 0.667, 0.5346], ["Ga", 0.8329, 0.1663, 0.5352], ["N", 0.1673, 0.6676, 0.5236], ["N", 0.3336, 0.0024, 0.524], ["N", 0.1679, 0.1701, 0.5231], ["N", 0.3345, 0.5023, 0.5239], ["N", 0.5029, 0.8375, 0.5238], ["N", 0.501, 0.3366, 0.523], ["N", 0.6661, 0.6699, 0.5241], ["N", 0.8329, 0.9996, 0.5238], ["N", 0.6681, 0.1679, 0.523], ["N", 0.8352, 0.5027, 0.5227], ["N", 0.0023, 0.8351, 0.5228], ["N", 0.9998, 0.3337, 0.5229], ["Ga", 0.1668, 0.6668, 0.4863], ["Ga", 0.3334, 0.0002, 0.4864], ["Ga", 0.1669, 0.1673, 0.486], ["Ga", 0.3337, 0.5003, 0.4864], ["Ga", 0.501, 0.8341, 0.4866], ["Ga", 0.4999, 0.3341, 0.4861], ["Ga", 0.6662, 0.6674, 0.4865], ["Ga", 0.8327, 0.9994, 0.4864], ["Ga", 0.6668, 0.1665, 0.4859], ["Ga", 0.834, 0.5006, 0.4857], ["Ga", 0.0006, 0.8336, 0.486], ["Ga", 0.0, 0.3333, 0.486], ["N", 0.0, 0.5, 0.4738], ["N", 0.1667, 0.8333, 0.4738], ["N", 0.0, 0.0, 0.4738], ["N", 0.1667, 0.3333, 0.4738], ["N", 0.3333, 0.6667, 0.4738], ["N", 0.3333, 0.1667, 0.4738], ["N", 0.5, 0.5, 0.4738], ["N", 0.6667, 0.8333, 0.4738], ["N", 0.5, 0.0, 0.4738], ["N", 0.6667, 0.3333, 0.4738], ["N", 0.8333, 0.6667, 0.4738], ["N", 0.8333, 0.1667, 0.4738], ["Ga", 0.0, 0.5, 0.4365], ["Ga", 0.1667, 0.8333, 0.4365], ["Ga", 0.0, 0.0, 0.4365], ["Ga", 0.1667, 0.3333, 0.4365], ["Ga", 0.3333, 0.6667, 0.4365], ["Ga", 0.3333, 0.1667, 0.4365], ["Ga", 0.5, 0.5, 0.4365], ["Ga", 0.6667, 0.8333, 0.4365], ["Ga", 0.5, 0.0, 0.4365], ["Ga", 0.6667, 0.3333, 0.4365], ["Ga", 0.8333, 0.6667, 0.4365], ["Ga", 0.8333, 0.1667, 0.4365], ["N", 0.1667, 0.6667, 0.4242], ["N", 0.3333, 1.0, 0.4242], ["N", 0.1667, 0.1667, 0.4242], ["N", 0.3333, 0.5, 0.4242], ["N", 0.5, 0.8333, 0.4242], ["N", 0.5, 0.3333, 0.4242], ["N", 0.6667, 0.6667, 0.4242], ["N", 0.8333, 1.0, 0.4242], ["N", 0.6667, 0.1667, 0.4242], ["N", 0.8333, 0.5, 0.4242], ["N", 0.0, 0.8333, 0.4242], ["N", 1.0, 0.3333, 0.4242], ["Ga", 0.1667, 0.6667, 0.3869], ["Ga", 0.3333, 1.0, 0.3869], ["Ga", 0.1667, 0.1667, 0.3869], ["Ga", 0.3333, 0.5, 0.3869], ["Ga", 0.5, 0.8333, 0.3869], ["Ga", 0.5, 0.3333, 0.3869], ["Ga", 0.6667, 0.6667, 0.3869], ["Ga", 0.8333, 1.0, 0.3869], ["Ga", 0.6667, 0.1667, 0.3869], ["Ga", 0.8333, 0.5, 0.3869], ["Ga", 0.0, 0.8333, 0.3869], ["Ga", 1.0, 0.3333, 0.3869], ["N", 0.0, 0.5, 0.3747], ["N", 0.1667, 0.8333, 0.3747], ["N", 0.0, 0.0, 0.3747], ["N", 0.1667, 0.3333, 0.3747], ["N", 0.3333, 0.6667, 0.3747], ["N", 0.3333, 0.1667, 0.3747], ["N", 0.5, 0.5, 0.3747], ["N", 0.6667, 0.8333, 0.3747], ["N", 0.5, 0.0, 0.3747], ["N", 0.6667, 0.3333, 0.3747], ["N", 0.8333, 0.6667, 0.3747], ["N", 0.8333, 0.1667, 0.3747], ["Ga", 0.0, 0.5, 0.3373], ["Ga", 0.1667, 0.8333, 0.3373], ["Ga", 0.0, 0.0, 0.3373], ["Ga", 0.1667, 0.3333, 0.3373], ["Ga", 0.3333, 0.6667, 0.3373], ["Ga", 0.3333, 0.1667, 0.3373], ["Ga", 0.5, 0.5, 0.3373], ["Ga", 0.6667, 0.8333, 0.3373], ["Ga", 0.5, 0.0, 0.3373], ["Ga", 0.6667, 0.3333, 0.3373], ["Ga", 0.8333, 0.6667, 0.3373], ["Ga", 0.8333, 0.1667, 0.3373], ["N", 0.1667, 0.6667, 0.3251], ["N", 0.3333, 1.0, 0.3251], ["N", 0.1667, 0.1667, 0.3251], ["N", 0.3333, 0.5, 0.3251], ["N", 0.5, 0.8333, 0.3251], ["N", 0.5, 0.3333, 0.3251], ["N", 0.6667, 0.6667, 0.3251], ["N", 0.8333, 1.0, 0.3251], ["N", 0.6667, 0.1667, 0.3251], ["N", 0.8333, 0.5, 0.3251], ["N", 0.0, 0.8333, 0.3251], ["N", 1.0, 0.3333, 0.3251], ["H", 0.3333, 1.0, 0.3056], ["H", 0.1667, 0.1667, 0.3056], ["H", 0.3333, 0.5, 0.3056], ["H", 0.5, 0.8333, 0.3056], ["H", 0.6667, 0.6667, 0.3056], ["H", 0.6667, 0.1667, 0.3056], ["H", 0.8333, 0.5, 0.3056], ["H", 0.0, 0.8333, 0.3056], ["H", 1.0, 0.3333, 0.3056], ["Ga", 0.9756, 0.4826, 0.0021], ["Ga", 0.1632, 0.8283, 0.0017], ["Ga", 0.0036, 0.0036, 0.0023], ["Ga", 0.161, 0.331, 0.9968], ["Ga", 0.3298, 0.6595, 0.9992], ["Ga", 0.3396, 0.1646, 0.9975], ["Ga", 0.5011, 0.497, 0.9967], ["Ga", 0.6686, 0.8312, 0.9995], ["Ga", 0.4977, 0.9938, 0.0015], ["Ga", 0.6861, 0.3449, 0.0026], ["Ga", 0.8354, 0.6693, 0.0018], ["Ga", 0.8271, 0.1623, 0.9976], ["N", 0.1571, 0.6554, 0.0103], ["N", 0.3312, 0.9949, 0.0124], ["N", 0.1753, 0.1718, 0.011], ["N", 0.3317, 0.4943, 0.0107], ["N", 0.4978, 0.8278, 0.0124], ["N", 0.5065, 0.3322, 0.0104], ["N", 0.6649, 0.6638, 0.0117], ["N", 0.8327, 0.9994, 0.0122], ["N", 0.663, 0.164, 0.012], ["N", 0.8342, 0.5111, 0.0168], ["N", 0.0027, 0.8356, 0.0136], ["N", 0.9945, 0.3259, 0.012], ["Ga", 0.1655, 0.6647, 0.0491], ["Ga", 0.3333, 0.0003, 0.0496], ["Ga", 0.1691, 0.1689, 0.0487], ["Ga", 0.3331, 0.4984, 0.0483], ["Ga", 0.5, 0.8322, 0.0495], ["Ga", 0.5006, 0.3337, 0.0485], ["Ga", 0.6657, 0.6657, 0.049], ["Ga", 0.8325, 0.0, 0.0493], ["Ga", 0.6667, 0.166, 0.0495], ["Ga", 0.8335, 0.5017, 0.0522], ["Ga", 0.9999, 0.8333, 0.0503], ["Ga", 0.9997, 0.3312, 0.0492], ["N", 0.0, 0.5, 0.0618], ["N", 0.1667, 0.8333, 0.0618], ["N", 0.0, 0.0, 0.0618], ["N", 0.1667, 0.3333, 0.0618], ["N", 0.3333, 0.6667, 0.0618], ["N", 0.3333, 0.1667, 0.0618], ["N", 0.5, 0.5, 0.0618], ["N", 0.6667, 0.8333, 0.0618], ["N", 0.5, 0.0, 0.0618], ["N", 0.6667, 0.3333, 0.0618], ["N", 0.8333, 0.6667, 0.0618], ["N", 0.8333, 0.1667, 0.0618], ["Ga", 0.0, 0.5, 0.0992], ["Ga", 0.1667, 0.8333, 0.0992], ["Ga", 0.0, 0.0, 0.0992], ["Ga", 0.1667, 0.3333, 0.0992], ["Ga", 0.3333, 0.6667, 0.0992], ["Ga", 0.3333, 0.1667, 0.0992], ["Ga", 0.5, 0.5, 0.0992], ["Ga", 0.6667, 0.8333, 0.0992], ["Ga", 0.5, 0.0, 0.0992], ["Ga", 0.6667, 0.3333, 0.0992], ["Ga", 0.8333, 0.6667, 0.0992], ["Ga", 0.8333, 0.1667, 0.0992], ["N", 0.1667, 0.6667, 0.1114], ["N", 0.3333, 1.0, 0.1114], ["N", 0.1667, 0.1667, 0.1114], ["N", 0.3333, 0.5, 0.1114], ["N", 0.5, 0.8333, 0.1114], ["N", 0.5, 0.3333, 0.1114], ["N", 0.6667, 0.6667, 0.1114], ["N", 0.8333, 1.0, 0.1114], ["N", 0.6667, 0.1667, 0.1114], ["N", 0.8333, 0.5, 0.1114], ["N", 0.0, 0.8333, 0.1114], ["N", 1.0, 0.3333, 0.1114], ["Ga", 0.1667, 0.6667, 0.1487], ["Ga", 0.3333, 1.0, 0.1487], ["Ga", 0.1667, 0.1667, 0.1487], ["Ga", 0.3333, 0.5, 0.1487], ["Ga", 0.5, 0.8333, 0.1487], ["Ga", 0.5, 0.3333, 0.1487], ["Ga", 0.6667, 0.6667, 0.1487], ["Ga", 0.8333, 1.0, 0.1487], ["Ga", 0.6667, 0.1667, 0.1487], ["Ga", 0.8333, 0.5, 0.1487], ["Ga", 0.0, 0.8333, 0.1487], ["Ga", 1.0, 0.3333, 0.1487], ["N", 0.0, 0.5, 0.161], ["N", 0.1667, 0.8333, 0.161], ["N", 0.0, 0.0, 0.161], ["N", 0.1667, 0.3333, 0.161], ["N", 0.3333, 0.6667, 0.161], ["N", 0.3333, 0.1667, 0.161], ["N", 0.5, 0.5, 0.161], ["N", 0.6667, 0.8333, 0.161], ["N", 0.5, 0.0, 0.161], ["N", 0.6667, 0.3333, 0.161], ["N", 0.8333, 0.6667, 0.161], ["N", 0.8333, 0.1667, 0.161], ["Ga", 0.0, 0.5, 0.1983], ["Ga", 0.1667, 0.8333, 0.1983], ["Ga", 0.0, 0.0, 0.1983], ["Ga", 0.1667, 0.3333, 0.1983], ["Ga", 0.3333, 0.6667, 0.1983], ["Ga", 0.3333, 0.1667, 0.1983], ["Ga", 0.5, 0.5, 0.1983], ["Ga", 0.6667, 0.8333, 0.1983], ["Ga", 0.5, 0.0, 0.1983], ["Ga", 0.6667, 0.3333, 0.1983], ["Ga", 0.8333, 0.6667, 0.1983], ["Ga", 0.8333, 0.1667, 0.1983], ["N", 0.1667, 0.6667, 0.2105], ["N", 0.3333, 1.0, 0.2105], ["N", 0.1667, 0.1667, 0.2105], ["N", 0.3333, 0.5, 0.2105], ["N", 0.5, 0.8333, 0.2105], ["N", 0.5, 0.3333, 0.2105], ["N", 0.6667, 0.6667, 0.2105], ["N", 0.8333, 1.0, 0.2105], ["N", 0.6667, 0.1667, 0.2105], ["N", 0.8333, 0.5, 0.2105], ["N", 0.0, 0.8333, 0.2105], ["N", 1.0, 0.3333, 0.2105], ["H", 0.3333, 1.0, 0.23], ["H", 0.1667, 0.1667, 0.23], ["H", 0.3333, 0.5, 0.23], ["H", 0.5, 0.8333, 0.23], ["H", 0.6667, 0.6667, 0.23], ["H", 0.6667, 0.1667, 0.23], ["H", 0.8333, 0.5, 0.23], ["H", 0.0, 0.8333, 0.23], ["H", 1.0, 0.3333, 0.23], ["Al", 0.3513, 0.1898, 0.7209], ["O", 0.6566, 0.0448, 0.7116], ["Ba", 0.285, 0.8788, 0.8279], ["Ba", 0.4063, 0.2748, 0.7838], ["Ba", 0.1171, 0.8284, 0.8889], ["O", 0.9913, 0.3251, 0.6142], ["Al", 0.5119, 0.337, 0.579], ["Al", 0.2725, 0.629, 0.8725], ["Al", 0.996, 0.3309, 0.5803], ["O", 0.6921, 0.837, 0.6398], ["O", 0.7742, 0.4539, 0.9163], ["O", 0.2582, 0.6948, 0.7885], ["O", 0.9741, 0.8466, 0.612], ["O", 0.8744, 0.611, 0.6455], ["Ba", 0.7045, 0.6221, 0.6085], ["O", 0.0096, 0.9902, 0.9676], ["Ba", 0.4678, 0.6721, 0.8148], ["O", 0.0187, 0.1529, 0.6681], ["O", 0.3511, 0.6854, 0.7255], ["O", 0.3668, 0.1353, 0.9634], ["O", 0.1516, 0.8308, 0.5716], ["O", 0.7797, 0.5305, 0.765], ["O", 0.1694, 0.5947, 0.683], ["O", 0.6041, 0.0759, 0.8944], ["O", 0.7432, 0.222, 0.8368], ["O", 0.0595, 0.409, 0.7997], ["Ba", 0.54, 0.34, 0.6608], ["O", 0.7738, 0.344, 0.6972], ["Al", 0.4559, 0.913, 0.903], ["O", 0.275, 0.1589, 0.6477], ["O", 0.8452, 0.1774, 0.5707], ["Ba", 0.0027, 0.5495, 0.9387], ["O", 0.3337, 0.9436, 0.9195], ["Ba", 0.6674, 0.3224, 0.8767], ["O", 0.9939, 0.4798, 0.5701], ["Ba", 0.806, 0.3312, 0.7471], ["Al", 0.5011, 0.8179, 0.9537], ["O", 0.6588, 0.3337, 0.5688], ["Al", 0.4987, 0.8459, 0.5809], ["Ba", 0.9425, 0.1074, 0.9374], ["Ba", 0.6684, 0.9813, 0.858], ["O", 0.5052, 0.8097, 0.9204], ["O", 0.3506, 0.5224, 0.8717], ["Al", 0.6367, 0.1693, 0.6942], ["O", 0.4705, 0.9564, 0.9651], ["Al", 0.1326, 0.9447, 0.7218], ["O", 0.1757, 0.8093, 0.6354], ["O", 0.1449, 0.5816, 0.8958], ["O", 0.4851, 0.1629, 0.7092], ["Al", 0.1868, 0.6561, 0.7141], ["O", 0.0236, 0.8948, 0.6665], ["O", 0.8491, 0.685, 0.5694], ["Al", 0.0086, 0.7848, 0.6404], ["Al", 0.1229, 0.5819, 0.8094], ["Al", 0.4323, 0.4396, 0.8565], ["O", 0.8734, 0.6836, 0.967], ["Al", 0.5211, 0.7556, 0.632], ["O", 0.5273, 0.3307, 0.6126], ["Ba", 0.6973, 0.6392, 0.9321], ["O", 0.1606, 0.8406, 0.9643], ["O", 0.4272, 0.2997, 0.8743], ["O", 0.2066, 0.5982, 0.8399], ["O", 0.1296, 0.3274, 0.962], ["O", 0.3515, 0.6934, 0.5705], ["Al", 0.3357, 0.18, 0.849], ["Ba", 0.6269, 0.6061, 0.7427], ["Ba", 0.077, 0.3208, 0.8408], ["O", 0.3896, 0.357, 0.7287], ["O", 0.2054, 0.088, 0.6995], ["Ba", 0.3152, 0.0183, 0.6047], ["O", 0.2625, 0.0584, 0.7457], ["Ba", 0.6906, 0.208, 0.6048], ["O", 0.5901, 0.5495, 0.8412], ["O", 0.4114, 0.5822, 0.6378], ["O", 0.6509, 0.8197, 0.9645], ["Ba", 0.3197, 0.4789, 0.9334], ["O", 0.5058, 0.4867, 0.962], ["O", 0.5922, 0.1406, 0.6612], ["O", 0.5451, 0.9585, 0.817], ["O", 0.3431, 0.6701, 0.9639], ["O", 0.4568, 0.5262, 0.7803], ["O", 0.5051, 0.4878, 0.572], ["Ba", 0.878, 0.0197, 0.6068], ["Ba", 0.8765, 0.6239, 0.6938], ["Ba", 0.1656, 0.6314, 0.6044], ["O", 0.0119, 0.6515, 0.8133], ["Ba", 0.4521, 0.9437, 0.7437], ["O", 0.0512, 0.5457, 0.7351], ["Al", 0.5995, 0.1395, 0.815], ["O", 0.4579, 0.1608, 0.829], ["O", 0.6117, 0.2112, 0.7846], ["Ba", 0.278, 0.3481, 0.6105], ["Ba", 0.9726, 0.3604, 0.6644], ["O", 0.7902, 0.135, 0.9636], ["O", 0.149, 0.3352, 0.5706], ["Ba", 0.3829, 0.5354, 0.6889], ["O", 0.195, 0.8244, 0.7157], ["Al", 0.1296, 0.0827, 0.6681], ["Al", 0.326, 0.9703, 0.9523], ["Ba", 0.6391, 0.2291, 0.9443], ["Ba", 0.0323, 0.7232, 0.7646], ["O", 0.5056, 0.0022, 0.5715], ["Al", 0.0051, 0.8445, 0.9551], ["O", 0.0087, 0.9909, 0.5696], ["O", 0.3852, 0.8183, 0.8732], ["Ba", 0.7538, 0.4851, 0.8122], ["O", 0.8309, 0.3982, 0.975], ["O", 0.3497, 0.1943, 0.5705], ["O", 0.4664, 0.8505, 0.6145], ["O", 0.6416, 0.6311, 0.6944], ["O", 0.3042, 0.309, 0.8333], ["O", 0.9716, 0.8373, 0.9227], ["Al", 0.9988, 0.8348, 0.5791], ["O", 0.9566, 0.8476, 0.7283], ["Ba", 0.2289, 0.4791, 0.7588], ["Ba", 0.7915, 0.9156, 0.6866], ["Ba", 0.3312, 0.9197, 0.671], ["O", 0.654, 0.8445, 0.5739], ["O", 0.1956, 0.016, 0.8545]]}, "definitions": "The barrier for holes is the channel's valence edge less the insulator's, and that for electrons is the insulator's conduction edge less the channel's. By our own rule, the glass's valence edge passes over one filled level for every 20 anions, which in oxides usually puts it 0.2 to 0.7 eV under the highest, and with nitrogen can put it further. Its conduction edge passes over up to as many empty levels that are spread over fewer than ten atoms.", "notes_on_the_results": {"known_limit": "Against 12 measured cases on GaN and SiC, ten of this method's conduction edges were within about 0.8 eV, as often high as low. MgO's was about 3 eV too low, and that of an oxide of Al and Ti 1.5 eV too high. So a change in the barrier for electrons between insulators was no better than predicting none. "}, "run_times": ["r²SCAN and HSE06 on the channel's crystal (4 atoms): 11 s on 16 vCPUs (Intel Xeon).", "melt, quench and vibrations of the glass with PET-MAD, 6 runs (99 atoms): 1,309 to 2,111 s each on 4 vCPUs (AMD EPYC).", "r²SCAN relaxation of the glass in the DFT code, 6 runs (99 atoms): 98 to 584 s each on 16 vCPUs (AMD EPYC).", "levels of the glass in the DFT code, once with HSE06 and twice with dielectric-dependent PBE0, 6 runs (99 atoms): 202 to 371 s each on 16 vCPUs (AMD EPYC).", "melt and quench of the insulator on the channel with PET-MAD, 10 runs (287 atoms): 1,217 to 4,203 s each on 16 vCPUs (AMD EPYC).", "r²SCAN relaxation of the stack in the DFT code, 10 runs (377 atoms): 624 to 1,492 s each on 16 vCPUs (AMD EPYC, Intel Xeon)."]}